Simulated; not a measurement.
{"formula": "Sr2Pd3Si", "space_group": "R-3m", "property": "orbital make-up of the electronic states", "method": {"name": "r²SCAN, with Löwdin's projections of the states", "program": "our DFT code", "known_error": "In our tests on 61 crystals, our DFT code and VASP agreed within 0.05 eV on a centre and 1 point on a share nine times in ten, but another choice of orbitals often changes a share by 10 to 60% of itself, and typically moves a centre by 0.1 eV, or by 0.3 for an early metal's d and 0.7 for a metal's p."}, "notes": ["Our DFT code projects the states on free atoms' orbitals, made orthogonal by Löwdin's method, and our own script averages over energy, so counts and shares are approximate.", "A shell's centre is the mean energy of the middle 80% of its filled states, over all its element's atoms, and its marks are the means around their 10% and 90% points. Its count includes its share of the bonds, so a formally empty shell has one too.", "Energies are from the Fermi level, and states are counted down to −12 eV, or −17 for Si 3p. A shell may have gaps between its marks, so its centre is a mean and needn't be a level. Weight in a distant band can pull a mark far out, and the centre too.", "Densities of states are of both spins, and are converged to about 5%, except beside narrow peaks and in dips. Those at the Fermi level are averaged over about 0.1 eV, so beside a steep edge they take in its tail.", "The rest of the states lies in shells that aren't named, such as most elements' outer s, or in no orbital, as between the atoms. Most metals' empty p shells aren't projected on, so their neighbours' counts and shares take in part of that weight.", "The empty d shell of Sr is projected on for the shares, and not for the counts.", "The d shell of Sr is wide enough to take in part of the neighbours' states, so its weight at the Fermi level can be too high."], "values": {"filled_shells": {"Pd 4d": {"electrons_per_atom": 9.5, "centre_eV": -3.37, "lower_mark_eV": -4.6, "upper_mark_eV": -2.2}, "Si 3p": {"electrons_per_atom": 3.4, "centre_eV": -3.03, "lower_mark_eV": -5.2, "upper_mark_eV": -0.7}}, "states_at_the_fermi_level_per_eV_per_atom": 0.41, "mean_states_per_eV_per_atom_in_ranges_from_the_fermi_level": {"−1.5 to 0 eV": 0.35, "−0.3 to 0 eV": 0.28, "0 to 0.3 eV": 0.55, "0 to 1.5 eV": 0.49}, "shares_at_the_fermi_level_percent": {"Sr 4d": 35, "Pd 4d": 23, "Si 3p": 12, "the rest": 30}, "states_at_the_fermi_level_per_eV_per_atom_of_its_element": {"Sr 4d": 0.43, "Pd 4d": 0.19, "Si 3p": 0.29}}, "structure": {"cell": {"a": 5.755, "c": 12.459}, "sites": [["Sr", "6c", 0, 0, 0.3724], ["Pd", "9d", 0.5, 0, 0.5], ["Si", "3a", 0, 0, 0]], "relaxed_in": "r²SCAN", "starting_structure": "a calculated one from the Alexandria database"}, "ground_state": {"method": "r²SCAN", "program": "our DFT code", "energy_above_hull_meV_per_atom": 57, "magnetic_order": "none"}, "notes_on_the_results": {"notes": ["Within 1.5 eV of the Fermi level the density of states, per eV and atom and averaged over about 0.1 eV, is highest (0.59) at +0.15 eV. Within 1.5 eV of the Fermi level it is lowest (0.26) at −0.25 eV."]}, "run_times": {"this_property": ["Our DFT code, r²SCAN single point with density of states, 2 runs (6 atoms, 8×8×8 k-mesh, 14×14×14 k-mesh for the density of states): 10 to 11 s each on 16 vCPUs (AMD EPYC).", "Of these, the runs added for the analysis of the shells (methods run: r²SCAN) used 2.9 vCPU-minutes.", "Of these, the runs added for the analysis of the Fermi level (methods run: r²SCAN) used 2.7 vCPU-minutes.", "A calculation may also rest on runs that weren't added for it."]}}